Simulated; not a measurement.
{"formula": "V12Au3Si", "space_group": "Pmmm", "property": "altermagnetism and spin splitting", "method": {"name": "r²SCAN", "program": "dft", "known_error": "Its classing of a given order agreed with a second analysis for all 137 antiferromagnets in our tests, so it is as sure as the calculated order and structure."}, "notes": ["In the calculated order, spins are opposed in all of the V2–V2 pairs at 2.28 Å and in none of the V5–V5 pairs at 2.38 Å. An element's sites are numbered as they come in the structure. The real crystal's pattern can be another.", "The values leave out spin–orbit coupling.", "The remaining notes are on the crystal's structure and ground state.", "r²SCAN can give a metal moments that are too large, or that the real one lacks, and can choose the wrong order."], "caution": "The crystal's structure or ground state is in some doubt; see the notes after the results.", "structure": {"cell": {"a": 4.815, "b": 4.841, "c": 9.658}, "sites": [["V", "2i", 0.2495, 0, 0], ["V", "2j", 0.2627, 0, 0.5], ["V", "2r", 0, 0.5, 0.1243], ["V", "2r", 0, 0.5, 0.375], ["V", "4v", 0.5, 0.2541, 0.2616], ["Au", "1f", 0.5, 0.5, 0], ["Au", "2q", 0, 0, 0.2504], ["Si", "1h", 0.5, 0.5, 0.5]], "relaxed_in": "r²SCAN", "starting_structure": "a calculated one from the Alexandria database"}, "values": {"is_altermagnet": false, "largest_spin_moment_within_a_sphere_μB": 1.21, "best_other_order_less_best_altermagnet_meV_per_magnetic_atom": -6.6}, "ground_state": {"method": "r²SCAN", "program": "dft", "energy_above_hull_meV_per_atom": 12, "magnetic_order": "antiferromagnetic"}, "notes_on_the_results": {"notes": ["It isn't an altermagnet, since an inversion takes one spin's atoms to the other's, which makes the two spins' bands the same at every k-point. Of the orders that were searched, the best altermagnet lies 6.6 meV per V higher. That compares the best order of each sort on the structure and k-points of the search's rougher runs, and so leaves out what each gains by relaxing.", "The remaining notes are on the crystal's structure and ground state.", "In its magnetic order, a distortion shifts atoms by up to 0.03 Å, which is averaged out in the structure that is given."]}}